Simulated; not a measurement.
{"formula": "BaNiMo2O8", "space_group": "R-3", "property": "refractive index and optical absorption", "method": {"name": "r²SCAN+U by independent particles, moved to HSE06's gap, without excitons, local fields, phonons or spin–orbit coupling", "program": "dft", "known_error": "We have no test on magnets, and in our tests on 54 other crystals with direct gaps over 1.2 eV, it missed the refractive index measured below the gap by 3% on average."}, "notes": ["In a magnet one shift for all transitions is crude, and those within an ion's own shell, which colour many such crystals, are missing.", "The onsets share the error of HSE06's gap. In our tests on 44 magnetic insulators of 3d metals, HSE06 missed the measured gap, mostly an edge of absorption, by 0.7 eV on average, and was usually too wide.", "Coordinates of k are in the reciprocal axes of the conventional cell.", "The remaining notes are on the crystal's structure and ground state.", "In our tests on oxides of divalent Mn or Ni, the gap in r²SCAN with a U was mostly too narrow, by up to 1.8 eV.", "r²SCAN+U can choose the wrong magnetic order, or give one to a crystal that really has none."], "caution": "The crystal's structure or ground state is in some doubt; see the notes after the results.", "values": {"refractive_index_at_long_wavelengths": 2.05, "electronic_permittivity": 4.21, "refractive_index_at_589_nm": 2.11, "refractive_index_at_589_nm_by_polarisation": {"across c": 2.13, "along c": 2.06}, "birefringence_at_long_wavelengths": 0.062, "birefringence_at_589_nm": 0.068, "abbe_number": 28, "onset_of_direct_absorption_at_1_per_μm_eV": 4.99, "onset_above_band_gap_eV": 0.21, "onset_of_direct_absorption_at_10_per_μm_eV": 5.04, "direct_absorption_at_589_nm_per_μm": 0, "efficiency_of_an_ideal_solar_cell_0.5_μm_thick_by_direct_absorption_percent": 0.0}, "structure": {"cell": {"a": 5.174, "c": 22.037}, "sites": [["Ba", "3a", 0, 0, 0], ["Ni", "3b", 0, 0, 0.5], ["Mo", "6c", 0, 0, 0.2391], ["O", "6c", 0, 0, 0.3192], ["O", "18f", 0.0048, 0.3437, 0.1132]], "relaxed_in": "r²SCAN+U (U = 2.4 eV on Ni and 2.7 eV on Mo)", "starting_structure": "a calculated one from the Alexandria database"}, "ground_state": {"method": "r²SCAN+U", "program": "dft", "energy_above_hull_meV_per_atom": 74, "magnetic_order": "ferromagnetic", "kind_of_order_is_decided_in_this_method": false}, "notes_on_the_results": {"notes": ["Every transition is moved up by 0.88 eV, which makes the least direct gap 4.98 eV, as in HSE06. The band gap in HSE06 is 4.77 eV, and without a phonon or the flip of a spin nothing is absorbed between the two.", "The transition across r²SCAN+U's least direct gap, at the zone-boundary point k = (0.5, 0, 0.5), is forbidden or nearly so: its Kane energy 2|p|²/m is under 0.01 eV. The first transition at that point whose mean Kane energy is 1 eV or more lies 0.59 eV higher. But absorption is strong just above that gap, so the transition across the least direct gap doesn't describe the edge.", "Up to 12 eV, the mean ε₂, smoothed by 0.1 eV, has peaks of 2.9 at 5.2 eV, 6.4 at 6.0 eV and 5.6 at 8.1 eV.", "The remaining notes are on the crystal's structure and ground state.", "The magnetic order is undecided, since the lowest states are too close to rank with confidence."]}, "run_times": {"this_property": ["HSE06 single point (12 atoms, 32 k-points, spin-polarised): 14 s on 16 vCPUs (AMD EPYC).", "r²SCAN+U single point with independent-particle optics (12 atoms, 196 k-points, 110 bands, k·p interpolation between the k-points, spin-polarised): 1.7 min on 4 vCPUs (AMD EPYC).", "r²SCAN+U single point with independent-particle optics (12 atoms, 196 k-points, 1 k-point for the optics, 42 empty bands, spin-polarised): 27 s on 16 vCPUs (AMD EPYC).", "Together these used 18 vCPU-minutes."]}}